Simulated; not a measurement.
{"material": "amorphous Ti₅₄Nb₄₀Hf₆ oxide", "family": "amorphous high-κ oxides", "design": {"base": "Ti", "second": "Nb", "second_percent": 40, "third": "Hf", "third_percent": 6, "fourth": null, "fourth_percent": 0, "nitrogen": 0}, "nominal_atomic_percent": {"Hf": 1.88, "Nb": 12.5, "O": 68.75, "Ti": 16.88}, "method": "One cell of this glass, which learned potentials quenched from the melt and DFT then relaxed. One cell's values scatter about the glass's. Springs kept the hot anions from pairing. So fast a quench leaves more disorder than a real glass has, and the composition may really crystallise or unmix. VASP then calculated the cells in r²SCAN+rVV10 at one k-point, without spin. A learned potential proposes how the ions follow a strain or a field, and directions in which it slides are pinned. That can leave one cell's modulus a fifth too high. The moduli are Voigt's averages, an upper bound. Neighbours are counted within 1.32 times the cation's usual distance to its three nearest anions, and their means are over the cations. The mean bond length averages each kind of bond's median. The formation energy is from the elements' crystals and molecules, with no correction. The electrons' responses are plain r²SCAN's. The spectrum is of independent electrons on a finer mesh, with the empty bands raised by HSE06's shift. Tauc's line is fitted where α is 30,000 to 200,000 per cm, and no gap is given where it ends well below the cells' lowest transitions. The index is at 633 nm, from ε∞ in a finite field, with that spectrum's dispersion.", "check_against_measurements": {"summary": "Against measurements on dense films and bulk glasses of oxides and oxynitrides, this method's mean error, and its root-mean-square error in a change, were: density 1% low and 5% (45 cases); Young's modulus 18% low and 21% (29 cases); index 1% high and 3% (34 cases); dielectric constant κ 3% low and 37% (76 cases); Tauc gap 13% low and 23% (31 cases, and 1 with no value). Over amorphous materials of all sorts, they were 1% high and 2% for 50 bond lengths, and 1% high and 13% for 53 coordination numbers. No formation energy or thermal conductivity was compared.", "properties": {"density": {"bar": "met", "least_change_taken_as_resolved": "12%"}, "Young's modulus": {"bar": "missed, with an error in a change of 21% (23% among films), against a bar of 11% and 64% for predicting no change", "least_change_taken_as_resolved": "26%"}, "refractive index": {"bar": "missed, with an error in a change of 4.1% among films, against a bar of 3.5% and 19% for predicting no change", "least_change_taken_as_resolved": "7%"}, "dielectric constant κ": {"bar": "missed, with an error in a change of 37% (45% among films), against a bar of 15% and 90% for predicting no change", "least_change_taken_as_resolved": "57%"}, "Tauc gap": {"bar": "missed, with an error in a change of 23%, against a bar of 9% and 39% for predicting no change", "least_change_taken_as_resolved": "26%"}, "mean bond length": {"bar": "missed, with an error in a change of 2.7% among films, against a bar of 2% and 22% for predicting no change", "least_change_taken_as_resolved": "4%"}, "mean coordination number": {"bar": "missed, with an error in a change of 13% (15% among films), against a bar of 10% and 69% for predicting no change", "least_change_taken_as_resolved": "17%"}}}, "atoms_in_the_cell": {"Hf": 2, "Nb": 12, "O": 68, "Ti": 17}, "density_g_per_cm3": 4.562, "youngs_modulus_gpa": 111.206, "mean_coordination": 6.0, "mean_bond_length_angstrom": 1.985, "formation_energy_ev_per_atom": -3.124, "bulk_modulus_gpa": 78.974, "shear_modulus_gpa": 43.944, "failures": [], "structure_from_the_learned_potential": {"cubic_cell_side_angstrom": 10.73, "positions_angstrom": {"Hf": [[5.873, 1.283, 0.325], [9.959, 7.011, 8.431]], "Nb": [[7.472, 1.591, 3.403], [0.933, 8.756, 2.197], [0.814, 2.116, 2.428], [1.053, 10.046, 9.518], [3.271, 10.058, 5.48], [3.017, 1.365, 8.381], [9.053, 0.259, 0.73], [6.71, 8.617, 0.336], [10.274, 0.261, 4.395], [0.583, 8.267, 5.343], [9.821, 3.966, 7.121], [8.102, 9.689, 6.634]], "O": [[3.667, 0.253, 3.994], [6.993, 8.764, 5.522], [0.617, 8.318, 9.017], [4.851, 5.713, 0.896], [0.803, 4.028, 3.185], [2.908, 8.676, 2.4], [10.463, 7.074, 6.443], [10.09, 9.598, 1.284], [5.526, 5.387, 8.625], [8.178, 3.197, 3.987], [10.059, 4.827, 0.614], [3.568, 7.796, 0.029], [5.127, 6.224, 6.11], [4.457, 8.586, 5.397], [3.419, 4.742, 9.789], [5.248, 8.669, 1.669], [2.236, 5.084, 6.028], [5.019, 3.255, 0.191], [10.308, 9.139, 3.682], [2.684, 5.743, 2.124], [10.093, 4.619, 5.338], [6.273, 7.255, 9.861], [8.6, 5.391, 7.79], [5.74, 1.718, 4.0], [6.782, 3.351, 8.586], [6.87, 2.591, 1.73], [10.224, 0.236, 9.772], [8.335, 0.429, 4.807], [0.619, 7.236, 1.214], [9.577, 2.991, 9.014], [0.384, 5.06, 8.596], [8.724, 2.587, 6.743], [3.793, 0.52, 6.812], [8.546, 8.388, 7.857], [8.765, 6.654, 10.012], [1.723, 2.733, 9.233], [2.822, 6.264, 8.134], [0.265, 2.004, 4.474], [9.719, 5.932, 2.789], [5.431, 10.073, 10.442], [8.12, 9.609, 10.421], [0.896, 3.201, 6.84], [9.441, 1.081, 2.643], [7.78, 7.597, 1.551], [4.342, 0.686, 1.568], [4.613, 3.748, 2.598], [2.592, 2.468, 1.89], [3.016, 0.036, 9.772], [2.856, 2.776, 4.538], [7.446, 0.403, 7.627], [7.615, 6.145, 4.919], [1.359, 10.23, 5.127], [3.627, 3.247, 7.67], [1.547, 4.302, 0.597], [4.495, 7.992, 8.177], [1.458, 0.271, 7.925], [1.756, 9.746, 0.627], [2.206, 8.343, 6.356], [7.341, 4.809, 0.093], [7.423, 5.145, 2.513], [7.8, 1.427, 10.223], [1.196, 7.37, 3.848], [5.131, 6.749, 3.421], [4.809, 1.647, 9.183], [10.621, 2.111, 0.735], [7.28, 0.197, 1.745], [9.954, 9.803, 6.072], [1.057, 0.311, 2.786]], "Ti": [[0.214, 3.496, 10.155], [0.708, 5.466, 1.876], [2.167, 4.52, 7.921], [3.369, 4.313, 1.042], [4.235, 6.672, 9.534], [1.395, 3.802, 5.081], [3.964, 2.024, 3.321], [8.666, 5.032, 4.06], [8.574, 5.991, 1.167], [4.077, 7.138, 2.033], [3.747, 7.251, 6.783], [6.036, 7.184, 4.944], [7.961, 2.01, 8.467], [6.111, 4.285, 1.605], [7.289, 5.598, 9.198], [4.904, 3.624, 9.017], [3.794, 9.797, 0.803]]}}, "structure_relaxed_by_dft": {"cubic_cell_side_angstrom": 10.709, "positions_angstrom": {"Hf": [[5.872, 1.28, 0.323], [9.945, 7.018, 8.428]], "Nb": [[7.447, 1.568, 3.408], [0.928, 8.738, 2.182], [0.783, 2.129, 2.438], [1.059, 10.048, 9.494], [3.27, 10.004, 5.472], [3.048, 1.35, 8.336], [9.056, 0.307, 0.725], [6.712, 8.606, 0.341], [10.269, 0.252, 4.404], [0.567, 8.232, 5.332], [9.803, 3.972, 7.111], [8.066, 9.669, 6.614]], "O": [[3.66, 0.24, 3.996], [6.95, 8.733, 5.519], [0.629, 8.315, 9.006], [4.832, 5.707, 0.879], [0.805, 4.031, 3.188], [2.905, 8.663, 2.403], [10.446, 7.033, 6.437], [10.098, 9.62, 1.259], [5.498, 5.395, 8.613], [8.169, 3.175, 3.985], [10.022, 4.81, 0.638], [3.584, 7.814, 0.022], [5.082, 6.143, 6.067], [4.412, 8.499, 5.345], [3.4, 4.71, 9.757], [5.243, 8.662, 1.689], [2.26, 5.107, 6.026], [5.009, 3.247, 0.189], [10.281, 9.119, 3.66], [2.674, 5.74, 2.105], [10.085, 4.61, 5.329], [6.264, 7.254, 9.839], [8.585, 5.389, 7.764], [5.714, 1.722, 3.986], [6.794, 3.4, 8.584], [6.862, 2.597, 1.736], [10.207, 0.252, 9.718], [8.31, 0.403, 4.804], [0.592, 7.229, 1.18], [9.559, 2.979, 8.985], [0.371, 5.05, 8.603], [8.691, 2.6, 6.718], [3.852, 0.47, 6.808], [8.527, 8.371, 7.839], [8.748, 6.637, 9.993], [1.713, 2.735, 9.216], [2.77, 6.27, 8.151], [0.248, 2.003, 4.491], [9.7, 5.933, 2.803], [5.428, 10.058, 10.433], [8.109, 9.612, 10.409], [0.922, 3.22, 6.842], [9.431, 1.096, 2.642], [7.785, 7.603, 1.565], [4.346, 0.7, 1.581], [4.579, 3.737, 2.58], [2.565, 2.453, 1.871], [3.008, 0.092, 9.771], [2.83, 2.762, 4.524], [7.425, 0.405, 7.625], [7.596, 6.121, 4.937], [1.357, 10.196, 5.128], [3.627, 3.235, 7.651], [1.53, 4.288, 0.604], [4.481, 7.939, 8.103], [1.482, 0.273, 7.882], [1.766, 9.732, 0.625], [2.186, 8.317, 6.35], [7.307, 4.816, 0.104], [7.416, 5.137, 2.515], [7.786, 1.444, 10.205], [1.198, 7.355, 3.816], [5.153, 6.694, 3.39], [4.856, 1.652, 9.141], [10.577, 2.086, 0.728], [7.275, 0.208, 1.749], [9.934, 9.756, 6.064], [1.073, 0.327, 2.803]], "Ti": [[0.221, 3.489, 10.133], [0.7, 5.472, 1.884], [2.163, 4.5, 7.946], [3.36, 4.297, 1.041], [4.215, 6.675, 9.495], [1.41, 3.82, 5.085], [3.94, 2.0, 3.296], [8.641, 5.014, 4.054], [8.557, 5.986, 1.167], [4.089, 7.123, 2.02], [3.694, 7.153, 6.733], [6.009, 7.14, 4.935], [7.943, 2.018, 8.438], [6.105, 4.276, 1.61], [7.269, 5.58, 9.173], [4.909, 3.614, 9.008], [3.789, 9.781, 0.82]]}}, "run_times": ["melt and quench on the learned potential PET-MAD-S 1.6, 6 runs (96 to 103 atoms): 3,403 to 3,960 s each on 4 vCPUs (Intel Xeon).", "r²SCAN+rVV10 relaxation in VASP, 6 runs (96 to 103 atoms): 485 to 1,442 s each on 16 vCPUs (AMD EPYC).", "r²SCAN response to a field in VASP, 4 runs (96 to 103 atoms): 1,261 to 1,873 s each on 16 vCPUs (AMD EPYC, Intel Xeon).", "r²SCAN+rVV10 force constants in VASP, 4 runs (96 to 103 atoms): 577 to 1,948 s each on 16 vCPUs (AMD EPYC, Intel Xeon).", "r²SCAN+rVV10 elastic constants in VASP, with no result, 2 runs: 1,103 to 1,475 s each on 16 vCPUs (AMD EPYC).", "HSE06 levels in VASP, 4 runs (96 to 103 atoms): 173 to 330 s each on 16 vCPUs (AMD EPYC, Intel Xeon).", "r²SCAN optical spectrum in VASP, 4 runs (96 to 103 atoms): 682 to 1,470 s each on 16 vCPUs (AMD EPYC, Intel Xeon).", "r²SCAN+rVV10 elastic constants in VASP, 4 runs (96 to 103 atoms): 1,198 to 2,213 s each on 16 vCPUs (AMD EPYC, Intel Xeon)."]}